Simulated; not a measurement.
{"title": "Dissociative adsorption, on Ru(0001), with a quarter layer of O in hcp hollows (2×2): InMe₃ dissociates at its bond to Me", "sort": "dissociative adsorption", "process": "Steps of this sort occur in chemical vapour and atomic layer deposition. These molecules and this surface are one of many combinations that were calculated for comparison, and need not be a working process.", "equation": "InMe₃ → InMe₂* + Me*", "notation": "A star marks what is bound to the surface. Me is methyl.", "surface": "Ru(0001), with a quarter layer of O in hcp hollows (2×2)", "molecules": ["InMe₃, trimethylindium (TMIn)"], "series": [{"series": "on several surfaces: InMe₃ dissociates at its bond to Me", "what_changes": "the surface", "here": "Ru(0001), with a quarter layer of O in hcp hollows (2×2)"}, {"series": "on Ru(0001), with a quarter layer of O in hcp hollows (2×2): MMe₃ dissociates at its bond to Me", "what_changes": "the central atom M", "here": "In"}], "method": {"slab": "The slab was cut from the bulk crystal, with 4 atomic layers. The lowest 2 are held at the bulk's places. The cell has r²SCAN+rVV10's own lattice constants. For this record DFT relaxed all but the 32 held atoms of the slab's 68 (Ru₆₄O₄), in a periodic cell of 10.79 by 10.79 Å at 120° (1.01 nm²) that is 25 Å high.", "dft": "Plane-wave PAW DFT in our DFT code, with a cutoff of 540 eV (around which the plane waves fade out), a 3×3 mesh of k-points shifted from Γ by 0.5 and 0.5 of a step, Gaussian smearing of 0.2 eV and a dipole correction. Each gas is one molecule in a box, at the same cutoff. Structures were converged on r²SCAN+rVV10's own forces, to 0.03 eV/Å unless a doubt says otherwise, by our optimiser, in which a learned potential only chooses the next point. Each energy is then a single point with a search for lower electronic states, magnetic ones included. The values in rev-vdW-DF2 and RPBE are such single points on r²SCAN+rVV10's structures, and not those methods' own minima or saddles. RPBE has no dispersion term, so can put a state that dispersion binds, as it does a large adsorbed molecule, far too high.", "search": "Paths were searched with the potential PET-MAD (PET-MAD-S 1.6, learned from r²SCAN without spin), with D3(BJ) added. From 16 choices of reacting atoms it relaxed 199 poses with the bonds half made, tried to climb from 37 of them to saddles, and drove the bonds from 20 other starts, and found 27 paths, repeats included. The choices were of these sorts: with the molecule's In brought to an O atom bonded to three Ru, and its C to a Ru atom bonded to nine Ru; with the molecule's In brought to an O atom bonded to three Ru, and its C to a Ru atom bonded to one O and nine Ru; over one Ru atom; with the molecule's In brought to a Ru atom bonded to one O and nine Ru, and its C to a Ru atom bonded to nine Ru; with the molecule's In brought to a Ru atom bonded to nine Ru, and its C to a Ru atom bonded to one O and nine Ru; with the molecule's In brought to a Ru atom bonded to one O and nine Ru, and its C to a Ru atom bonded to one O and nine Ru. A second learned potential made 162 further searches for saddles and relaxed 200 poses of the adsorbed gas. 9 of the lowest paths were then tried in DFT. The record gives one that runs downhill from the gas if there is one, and otherwise the lowest, preferring those without side reactions. Each saddle has a negative curvature in DFT, and was followed down on both sides. A lower path, or another reaction altogether, may exist. Any barrier between the gas and the path's start wasn't searched for in DFT.", "zero_point_terms": "They are harmonic, from the vibrations of 18 atoms at and around the reacting bonds, with all the others held. Each is for r²SCAN+rVV10's own states, and needn't suit a method whose value is between others.", "warnings": "The optimiser's points go through the program's interface for dynamics, which can warn of a trajectory's energy whenever the search jumps to an unrelated structure. A real change of electronic state at a given structure shows against its single point, and is then listed as a doubt."}, "known_errors": ["This sort of step missed our check against measurements. Against 10 barriers from the gas to the dissociation of H₂, CH₄ and NH₃ on elemental metals, derived from experiments, r²SCAN+rVV10 was off by 0.34 eV on average (55% of their mean size), and too low in 9. Of 24 differences over 0.3 eV between those cases, r²SCAN+rVV10 had the right sign in 24, and was off by 0.26 eV (35%) on average. Most of the references are for a rigid face, where ours relaxes. That of H₂ on Ru is on the way in from the gas, where ours is a later saddle. No precursor was checked.", "In 97 random steps of this kind, searched with one potential, a second search with twice the tries found a path more than 0.1 eV lower, or one with no barrier, in 16, where barriers averaged 0.9 eV. Three slower ones hadn't ended, and neither search can find a mechanism that wasn't among its routes.", "On our structures, mostly of non-metals, VASP's single points repeated 133 of r²SCAN+rVV10's barriers to 0.008 eV on average (1% of their mean size), and 159 reaction energies to 0.012 eV (1%). A finer k-mesh moved such values by under 0.01 eV on average (under 1%), and by 0.17 eV at most.", "Energies are electronic ones, extrapolated to no smearing, with no zero-point, thermal or entropy terms and no spin–orbit coupling. They hold for this slab and coverage, and the slab's size wasn't varied for this case."], "doubts": ["Some of these results are doubtful; see the notes after them."], "reacting_bonds": {"site_and_mechanism": "with the molecule's In brought to an O atom bonded to three Ru, and its C to a Ru atom bonded to nine Ru", "bonds_to_break": ["In69–C70"], "pairs_that_the_search_drew_together": ["In69–O66", "C70–Ru64"]}, "outcome": "One saddle was found on the path.", "values": [{"quantity": "barrier, for a later part of the step", "definition": "The energy of the saddle less that of the path's start.", "eV": {"r²SCAN+rVV10": 0.08, "rev-vdW-DF2": 0.05, "RPBE": -0.06}, "agreement": "The slab's 2 methods with dispersion span 0.03 eV. RPBE, without dispersion, has the opposite sign to r²SCAN+rVV10.", "zero_point_term_to_add_eV": {"r²SCAN+rVV10": 0.01}}, {"quantity": "saddle's energy from the gas, for a later part of the step", "definition": "The energy of the saddle less that of the reactants apart. It's negative where the saddle lies below the gas's level.", "eV": {"r²SCAN+rVV10": -1.64, "rev-vdW-DF2": -1.31, "RPBE": 0.16}, "agreement": "The slab's 2 methods with dispersion agree on the sign, and span 0.33 eV, or 20% of r²SCAN+rVV10's value. RPBE, without dispersion, has the opposite sign to r²SCAN+rVV10.", "zero_point_term_to_add_eV": {"r²SCAN+rVV10": 0.03}}, {"quantity": "reverse barrier, for a part of the step", "definition": "The energy of the saddle less that of the path's end.", "eV": {"r²SCAN+rVV10": 0.16, "rev-vdW-DF2": 0.22, "RPBE": 0.36}, "agreement": "The slab's 2 methods with dispersion span 0.06 eV, or 38% of r²SCAN+rVV10's value.", "zero_point_term_to_add_eV": {"r²SCAN+rVV10": -0.01}}, {"quantity": "largest rise", "definition": "Each method's own largest rise from one state to a later one, between the reactants and the products, among the states that it calculated. In r²SCAN+rVV10 it's from the path's start to the saddle.", "eV": {"r²SCAN+rVV10": 0.08, "rev-vdW-DF2": 0.05, "RPBE": 0.44}, "agreement": "The slab's 2 methods with dispersion span 0.03 eV.", "zero_point_term_to_add_eV": {"r²SCAN+rVV10": 0.01}}, {"quantity": "adsorption energy", "definition": "The energy of the adsorbed complex less that of the reactants apart. It's negative where the gas binds, before it reacts. Only places near the reacting sites were searched.", "eV": {"r²SCAN+rVV10": -1.43, "rev-vdW-DF2": -1.08, "RPBE": 0.44}, "agreement": "The slab's 2 methods with dispersion agree on the sign, and span 0.35 eV, or 24% of r²SCAN+rVV10's value. RPBE, without dispersion, has the opposite sign to r²SCAN+rVV10.", "zero_point_term_to_add_eV": {"r²SCAN+rVV10": -0.03}}, {"quantity": "reaction energy", "definition": "The energy of the path's end less that of the reactants apart. It's negative where the step releases energy. The product is the minimum in which this path ends, and may not be the lowest.", "eV": {"r²SCAN+rVV10": -1.8, "rev-vdW-DF2": -1.52, "RPBE": -0.2}, "agreement": "The slab's 2 methods with dispersion agree on the sign, and span 0.28 eV, or 16% of r²SCAN+rVV10's value. RPBE, without dispersion, has the same sign as r²SCAN+rVV10.", "zero_point_term_to_add_eV": {"r²SCAN+rVV10": 0.04}}, {"quantity": "reaction energy to the lowest product found", "definition": "The same equation's energy, to the lowest product of this equation alone that DFT met in its search for paths, relaxed again. This case's series take this value. In it O66 is bonded to Ru63, Ru51 and Ru52; In69 is bonded to C78, C74, Ru53, Ru49 and Ru52; C70 is bonded to H72, H71, H73 and Ru64.", "eV": {"r²SCAN+rVV10": -2.3, "rev-vdW-DF2": -2.02, "RPBE": -0.56}, "agreement": "The slab's 2 methods with dispersion agree on the sign, and span 0.28 eV, or 12% of r²SCAN+rVV10's value. RPBE, without dispersion, has the same sign as r²SCAN+rVV10."}], "notes": ["In the potential, 1 of the 27 paths that were found reached the product with no saddle.", "No rate is given, since the barrier or the vibrations that were calculated don't support one."], "states": {"about": "All of these are r²SCAN+rVV10's, unless a key names another method. An atom's number is its place in the cell, and a bonded neighbour is any atom within about 1.3 times the sum of the covalent radii, which at a saddle can be a mere contact. Energies count from the surface before the step, with any arriving gas far away. An imaginary wavenumber is from DFT's curvature along a direction that the optimiser's model gave, so its size is a lower limit. Where a molecule has no bound empty level, its LUMO is a state of its box. A d band's centre is taken from 10 eV below the Fermi level to 5 eV above. The dipole is the whole cell's, and is positive where its positive end is on top.", "in_order": [{"state": "the surface before the step", "is": "a minimum", "bonded_neighbours_Å": {"Ru64": "9 Ru at 2.55 to 2.70", "O66": "Ru51 2.00, Ru63 2.00, Ru52 2.00"}, "bader_charges_e": {"Ru64": -0.01, "O66": -0.93}, "work_function_eV": 5.29, "d_band_centres_from_the_fermi_level_eV": {"Ru64": -1.7}, "dipole_e_Å": -0.09}, {"state": "the arriving gas", "is": "a molecule of InC₃H₉", "lengths_Å": {"In69–C70": 2.17}, "bonded_neighbours_Å": {"In69": "C70 2.17, C74 2.17, C78 2.17", "C70": "H73 1.09, H72 1.09, H71 1.09, In69 2.17"}, "bader_charges_e": {"In69": 1.23, "C70": -0.38}, "homo_lumo_gap_eV": {"r²SCAN+rVV10": 4.75}}, {"state": "the adsorbed complex", "is": "a minimum off the path, the lowest that was found with the gas whole, which may lie at another site", "energy_eV": -1.43, "lengths_Å": {"In69–C70": 2.2, "In69–Ru49": 2.99, "In69–Ru52": 3.05}, "bonded_neighbours_Å": {"Ru49": "O65 2.02, 9 Ru at 2.56 to 2.86, In69 2.99", "Ru52": "O66 2.01, 9 Ru at 2.55 to 2.86, In69 3.05", "In69": "C70 2.20, C78 2.22, C74 2.23, Ru49 2.99, Ru52 3.05, Ru53 3.07", "C70": "H73 1.09, H71 1.09, H72 1.09, In69 2.20"}, "bader_charges_e": {"Ru49": 0.21, "Ru52": 0.21, "In69": 1.11, "C70": -0.36, "sum over the atoms from the gas": -0.01}, "work_function_eV": 4.92, "dipole_e_Å": 0.11, "other_bonds_since_the_reactants": "Ru49–In69, Ru52–In69 and Ru53–In69 formed"}, {"state": "the path's start", "is": "a minimum", "energy_eV": -1.72, "lengths_Å": {"In69–C70": 2.75, "In69–O66": 2.28, "C70–Ru64": 2.21}, "bonded_neighbours_Å": {"Ru64": "C70 2.21, 9 Ru at 2.64 to 2.73, In69 2.98", "O66": "Ru51 2.00, Ru52 2.07, Ru63 2.08, In69 2.28", "In69": "C74 2.16, C78 2.16, O66 2.28, Ru64 2.98, Ru52 3.11, Ru63 3.15", "C70": "H73 1.10, H72 1.10, H71 1.16, Ru64 2.21, Ru60 2.39"}, "bader_charges_e": {"Ru64": 0.0, "O66": -1.04, "In69": 1.25, "C70": -0.39, "sum over the atoms from the gas": 0.23}, "work_function_eV": 4.53, "dipole_e_Å": 0.34, "other_bonds_since_the_reactants": "Ru52–In69, Ru60–C70, Ru60–H71, Ru63–In69 and Ru64–In69 formed"}, {"state": "the saddle", "is": "a saddle", "energy_eV": -1.64, "lengths_Å": {"In69–C70": 2.72, "In69–O66": 2.2, "C70–Ru64": 2.19}, "imaginary_wavenumber_per_cm": 29, "bonded_neighbours_Å": {"Ru64": "C70 2.19, 9 Ru at 2.62 to 2.72", "O66": "Ru51 2.03, Ru52 2.08, Ru63 2.08, In69 2.20", "In69": "C78 2.14, C74 2.14, C70 2.72, O66 2.20, Ru52 3.28", "C70": "H72 1.10, H73 1.10, H71 1.11, Ru64 2.19, In69 2.72"}, "bader_charges_e": {"Ru64": 0.07, "O66": -1.08, "In69": 1.35, "C70": -0.35, "sum over the atoms from the gas": 0.35}, "work_function_eV": 4.22, "dipole_e_Å": 0.52, "other_bonds_since_the_reactants": "Ru52–In69 formed"}, {"state": "the path's end", "is": "a minimum", "energy_eV": -1.8, "lengths_Å": {"In69–C70": 2.99, "In69–O66": 2.15, "C70–Ru64": 2.15}, "bonded_neighbours_Å": {"Ru64": "C70 2.15, 9 Ru at 2.59 to 2.72", "O66": "Ru52 2.07, Ru63 2.07, Ru51 2.08, In69 2.15", "In69": "C78 2.13, C74 2.13, O66 2.15", "C70": "H71 1.09, H73 1.10, H72 1.10, Ru64 2.15"}, "bader_charges_e": {"Ru64": 0.14, "O66": -1.11, "In69": 1.35, "C70": -0.26, "sum over the atoms from the gas": 0.41}, "work_function_eV": 3.87, "dipole_e_Å": 0.71}]}, "structures": {"about": "Positions in Å of the reacting groups and the atoms that hold them, with the vacuum along +z. The slab is periodic in its plane, so two bonded atoms may be printed a cell apart. The minima and saddles are r²SCAN+rVV10's.", "the path's start": "Ru51 -1.26 5.40 12.35; Ru52 -2.69 7.86 12.36; Ru60 -8.08 7.87 12.45; Ru63 -4.11 5.41 12.37; Ru64 -5.42 7.79 12.41; O66 -2.62 6.20 13.58; In69 -4.14 7.12 15.02; C70 -6.56 8.19 14.27; H71 -7.68 8.49 14.24; H72 -6.64 7.33 14.94; H73 -6.16 9.07 14.79; C74 -3.21 8.87 15.89; H75 -3.73 9.76 15.54; H76 -2.17 8.92 15.57; H77 -3.26 8.81 16.98; C78 -4.92 5.31 15.90; H79 -4.96 5.41 16.99; H80 -5.92 5.10 15.52; H81 -4.27 4.48 15.64", "the saddle": "Ru51 -1.26 5.40 12.36; Ru52 -2.70 7.87 12.36; Ru60 -8.11 7.87 12.36; Ru63 -4.12 5.41 12.36; Ru64 -5.41 7.80 12.39; O66 -2.65 6.20 13.60; In69 -3.79 6.96 15.32; C70 -6.08 8.15 14.44; H71 -7.05 8.68 14.47; H72 -6.30 7.23 15.00; H73 -5.43 8.84 15.01; C74 -2.72 8.71 15.94; H75 -3.17 9.60 15.49; H76 -1.69 8.63 15.61; H77 -2.75 8.80 17.03; C78 -4.72 5.16 16.01; H79 -5.03 5.26 17.05; H80 -5.58 4.93 15.39; H81 -4.00 4.35 15.92", "the path's end": "Ru51 -1.27 5.41 12.38; Ru52 -2.69 7.88 12.34; Ru60 -8.10 7.88 12.37; Ru63 -4.12 5.40 12.34; Ru64 -5.39 7.78 12.32; O66 -2.72 6.24 13.61; In69 -2.99 6.45 15.73; C70 -5.36 7.77 14.48; H71 -6.24 8.24 14.92; H72 -5.36 6.72 14.82; H73 -4.49 8.33 14.83; C74 -1.81 8.17 16.15; H75 -2.23 9.02 15.61; H76 -0.80 7.99 15.77; H77 -1.76 8.38 17.22; C78 -3.89 4.58 16.23; H79 -4.27 4.58 17.25; H80 -4.70 4.40 15.52; H81 -3.14 3.80 16.11"}, "notes_on_the_results": {"doubts": ["At the path's start In69–C70 parted already. No saddle was located for that, and one may lie higher.", "One of the potential's lowest adsorbed complexes reacted as DFT relaxed it, by this step or another, so there may be a way with no barrier, or a deeper well before the saddle.", "At the saddle none of the step's own bonds is clearly forming or breaking: each is either well beyond a bond's length or little changed by the unstable mode, in which In69 moves most. So it's either a very loose saddle or that of another motion on the way, such as a group's turning. Values that rest on it are this path's, and a better path may lie lower.", "The barrier counts from the path's start, in which a bond has already changed, and which lies 0.29 eV below the whole adsorbed gas."]}, "run_times": ["search for the step's paths with the learned potential PET-MAD and D3(BJ) (81 atoms): 2,219 s on 16 vCPUs (AMD EPYC).", "first guesses at the step's saddles with the learned potential PET-MAD and D3(BJ) (81 atoms): 256 s on 16 vCPUs (Intel Xeon).", "searches for saddles and their ends with a learned potential, and not DFT, 3 runs (81 atoms): 10 to 90 s each on one shared H100.", "turning groups about their bonds, with no energies: 2 s on 4 vCPUs (Intel Xeon).", "relaxations with a learned potential, and not DFT, 2 runs (81 atoms): 23 to 52 s each on one shared H100.", "checks of the proposed structures with the learned potential PET-MAD and D3(BJ), 2 runs (81 atoms): 18 to 186 s each on 8 vCPUs (AMD EPYC).", "r²SCAN+rVV10 relaxation in our DFT code, with the learned potential PET-MAD choosing the steps, 10 runs (68 to 81 atoms): 155 to 2,235 s each on 16 vCPUs (AMD EPYC, AMD EPYC 9755, Intel Xeon, Intel Xeon 6975P-C).", "r²SCAN+rVV10 single point in our DFT code, with a search for lower electronic states, 13 runs (68 to 81 atoms): 836 to 2,849 s each on 16 vCPUs (AMD EPYC, Intel Xeon).", "r²SCAN+rVV10 relaxation of a molecule in our DFT code, with the learned potential PET-MAD choosing the steps (13 atoms): 21 s on 8 vCPUs (AMD EPYC).", "r²SCAN+rVV10 single point of a molecule in our DFT code, with a search for lower electronic states (13 atoms): 23 s on 8 vCPUs (AMD EPYC).", "r²SCAN+rVV10 search for saddles and their ends in our DFT code, with the learned potential PET-MAD choosing the steps (81 atoms): 18,692 s on 16 vCPUs (AMD EPYC 9755).", "search for the lowest product with the learned potential PET-MAD and D3(BJ) (81 atoms): 453 s on 16 vCPUs (AMD EPYC).", "rev-vdW-DF2 single point in our DFT code, with a search for lower electronic states, 3 runs (68 to 81 atoms): 278 to 600 s each on 16 vCPUs (AMD EPYC, AMD EPYC 9755).", "RPBE single point in our DFT code, with a search for lower electronic states, 3 runs (68 to 81 atoms): 308 to 653 s each on 16 vCPUs (AMD EPYC, Intel Xeon).", "rev-vdW-DF2 single point of a molecule in our DFT code, with a search for lower electronic states (13 atoms): 50 s on 8 vCPUs (Intel Xeon).", "RPBE single point of a molecule in our DFT code, with a search for lower electronic states (13 atoms): 12 s on 8 vCPUs (AMD EPYC).", "rev-vdW-DF2 single points on 3 structures in our DFT code, with a search for lower electronic states (81 atoms): 1,029 s on 16 vCPUs (AMD EPYC).", "RPBE single points on 3 structures in our DFT code, with a search for lower electronic states (81 atoms): 1,471 s on 16 vCPUs (Intel Xeon).", "r²SCAN+rVV10 force constants by finite differences in our DFT code, 5 runs (68 to 81 atoms): 2,883 to 14,891 s each on 16 vCPUs (AMD EPYC, AMD EPYC 9755, Intel Xeon).", "r²SCAN+rVV10 force constants by finite differences in our DFT code (13 atoms): 747 s on 8 vCPUs (Intel Xeon)."]}